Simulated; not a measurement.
{"formula": "In4P6N12S", "space_group": "Cm", "property": "relaxed structure and formation energy", "method": {"name": "r²SCAN", "program": "dft", "known_error": "On compounds other than oxides and halides in our tests, it missed measured formation enthalpies by 0.06 eV per atom and volumes by 1.6% on average. Its competing phases and elements may have used any of our builds. Put on one zero, their energies agreed within 0.13 meV per atom in nine of ten, but about one magnetic run in fifty ended in another state."}, "notes": ["A learned potential took the relaxation's first steps, and DFT finished it. No distortion of lower symmetry was looked for, except any that an order of spins or orbitals brings, so the crystal may be unstable against one.", "The hull is built from a list of measured and predicted phases of these elements, in the same method. Most of those were relaxed by a learned potential and then loosely by DFT, which in a few left the potential's cell as it was.", "A label such as In1 counts that element's sites, in the structure's order.", "Our list of phases has no other structure of this formula, so none was compared."], "values": {"formation_energy_eV_per_atom": -0.426, "energy_above_hull_meV_per_atom": 80, "cohesive_energy_eV_per_atom": 4.35, "band_gap_eV": 0.99, "gap_is_direct": false, "least_direct_gap_eV": 1.23, "density_g_per_cm3": 4.52, "volume_Å3_per_atom": 13.5, "magnetic_order": "none", "dimensions_of_bonding": 3, "is_polar": true, "nearest_neighbours_Å": {"P–N": 1.59, "In–N": 2.13, "In–S": 2.39}, "neighbours": {"In1": "5 N (1 at 2.50, 2 at 2.59 and 2 at 2.98 Å), 1 S at 2.82 Å and 1 In at 3.22 Å", "In2": "3 N (2 at 2.49 and 1 at 2.62 Å) and 1 In at 3.22 Å [InN₃, with angles of 90 and 93°; 1 more N at 3.03 Å]", "In3": "5 N (3 at 2.13 to 2.22 and 2 at 2.88 Å) and 1 S at 2.39 Å [1 more N at 3.09 Å]", "P1, P2 and P3": "4 N at 1.59 to 1.68 Å", "N1, N2 and N6": "2 P at 1.59 to 1.61 Å (133 to 144° apart) and 1 In at 2.49 to 2.62 Å", "N3 and N4": "2 P at 1.65 to 1.67 Å (131 to 132° apart) and 2 In (1 at 2.21 to 2.22 and 1 at 2.88 to 2.98 Å)", "N5": "2 P at 1.62 Å (132° apart) and 2 In at 2.59 and 2.88 Å", "N7": "2 P at 1.67 and 1.68 Å (137° apart) and 1 In at 2.13 Å", "S": "3 In (2 at 2.39 and 1 at 2.82 Å, the nearest two 121° apart)"}, "shortest_distances_of_other_pairs_Å": {"In–P": 3.12}, "lowest_mixture_of_other_formulas": [{"formula": "In3P6N13", "space_group": "R3m", "share_of_atoms": 0.538, "formation_energy_eV_per_atom": -0.472, "structure_is_from": "our own calculations"}, {"formula": "In3P7N12", "space_group": "R3m", "share_of_atoms": 0.359, "formation_energy_eV_per_atom": -0.526, "structure_is_from": "our own calculations"}, {"formula": "InS", "space_group": "P6_3/mmc", "share_of_atoms": 0.087, "formation_energy_eV_per_atom": -0.707, "structure_is_by_analogy": true}, {"formula": "InN", "space_group": "P6_3mc", "share_of_atoms": 0.016, "formation_energy_eV_per_atom": -0.1, "structure_is_from": "the Materials Project"}], "energy_above_that_mixture_meV_per_atom": 80}, "structure": {"cell": {"a": 8.761, "b": 11.807, "c": 7.432, "beta": 126.12}, "sites": [["In", "2a", 0, 0, 0], ["In", "2a", 0.2302, 0, 0.534], ["In", "4b", 0.2799, 0.3238, 0.2581], ["P", "4b", 0.0848, 0.3749, 0.4992], ["P", "4b", 0.3357, 0.1283, -0.0034], ["P", "4b", 0.4539, 0.2558, 0.7496], ["N", "2a", 0.2679, 0, 0.9666], ["N", "2a", 0.5191, 0, 0.5138], ["N", "4b", 0.0229, 0.337, 0.249], ["N", "4b", 0.1683, 0.211, 0.9675], ["N", "4b", 0.3134, 0.3643, 0.6621], ["N", "4b", 0.379, 0.1533, 0.8181], ["N", "4b", 0.4609, 0.2173, 0.5388], ["S", "2a", 0.7154, 0, 0.0677]], "relaxed_in": "r²SCAN", "before_relaxation": {"source": "a guess, made by putting other elements into another crystal's structure, and relaxing or resizing it with learned potentials", "space_group": "Cm", "cell": {"a": 8.756, "b": 11.824, "c": 7.372, "beta": 126.21}, "sites": [["In", "2a", 0, 0, 0], ["In", "2a", 0.255, 0, 0.5469], ["In", "4b", 0.2827, 0.3268, 0.2612], ["P", "4b", 0.0867, 0.3751, 0.5053], ["P", "4b", 0.3362, 0.1278, 0.0002], ["P", "4b", 0.4568, 0.2562, 0.7546], ["N", "2a", 0.2631, 0, 0.9647], ["N", "2a", 0.5211, 0, 0.5239], ["N", "4b", 0.0268, 0.3413, 0.2537], ["N", "4b", 0.1708, 0.2106, 0.9734], ["N", "4b", 0.317, 0.3654, 0.6727], ["N", "4b", 0.3789, 0.152, 0.8184], ["N", "4b", 0.4637, 0.218, 0.5429], ["S", "2a", 0.7228, 0, 0.0595]]}}, "notes_on_the_results": {"notes": ["Through their 5 N and 1 S, In1 and In3 each share edges with 4 P, and corners with 6 In (In–S/N–In 100 to 137°) and 2 P. Through its 3 N, In2 shares corners with 6 P. Through its 4 N, each P shares edges with 2 In, and corners with 2 In and 4 P (P–N–P 131 to 144°).", "The formation energy is relative to tetragonal In, black P (measured enthalpies usually start from red P or else from white P, which lies higher), N₂ molecules and orthorhombic S₈.", "The InS in the mixture lies 5 meV per atom below a measured form, which is in space group Pnnm (COD 1540925).", "No moments survive from a start with parallel spins.", "The band gap is indirect, from a point near k = (0.44, 0.98, −0.18) to Γ. The least direct gap lies at a point near k = (0.45, 0.5, −0.05). Here k is in the reciprocal axes of the conventional cell.", "At its size, the gap in r²SCAN is typically 20 to 40% too narrow, by our tests, and can be under half the real one."]}, "run_times": {"relaxation_and_ground_state": ["The learned potential PET-MAD, first guess at the structure, which DFT may not use (23 atoms): 17 s on 4 vCPUs (AMD EPYC).", "r²SCAN single point (23 atoms, 3×3×3 k-mesh, spin-polarised): 24 s on 4 vCPUs (AMD EPYC).", "r²SCAN single point (23 atoms, 5×5×5 k-mesh): 14 s on 16 vCPUs (AMD EPYC).", "r²SCAN relaxation (23 atoms, 60 k-points, 11 steps): 30 s on 16 vCPUs (AMD EPYC).", "r²SCAN single point with band energies, 3 runs (23 atoms, 3×3×3 k-mesh): from 15 s (bands at 49 k-points) to 21 s (bands at 87 k-points) on 16 vCPUs (AMD EPYC), summing to 51 s.", "Together these used 28 vCPU-minutes."]}}